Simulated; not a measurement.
{"material": "amorphous SiO₂/largely crystalline HfO₂ with an oxide layer of 75% Al and 25% Pb", "family": "dipole layers between amorphous silica and largely crystalline hafnia", "design": {"dopant": "Pb", "codopant": "Al", "share": 75}, "added_cations_1e14_per_cm2": {"Al": 5.44, "Pb": 1.81}, "method": "Learned potentials made this structure. NEP89 quenched the two films, and PET-MAD relaxed them, and then, with every mass set to 25 u, melted the middle of the stack at 5000 K, held it at 3200 K for 4.5 ps, cooled it to 1400 K in 9 ps and then to 100 K, and relaxed it. r²SCAN at 500 eV (PAW, Γ point, dipole correction) then relaxed it for up to 12 steps, towards 0.12 eV/Å. Atoms tagged 0 stayed where the potentials put them, and those tagged 2 moved as one body. The undoped stacks' and crystalline oxides' values were calculated beforehand in the DFT code, with the same PAW files. A threshold shift is the vacuum step of a blank, which is the same stack with a layer of HfO₂, less this stack's.", "check_against_measurements": "This method missed its check: for six elements, differences between mean shifts were 0.32 V off, where 0.25 was allowed and predicting no change gives 0.44. That supports a large change's direction, and not its size. The other quantities are unchecked. Measured with Al alone, in other stacks: +40 mV for each 10¹⁴/cm² (Suarez-Segovia et al., IEEE Electron Device Letters), and +0.12 V for 0.56 nm of its oxide (Zheng et al., IEEE Transactions on Electron Devices, 2022). No measured shift was compared for Pb.", "limits": "There is no silicon channel, gate metal or fixed charge, and the layer was put at the interface by hand. The potentials have no explicit long-range electrostatics. PET-MAD's energies favour large dipoles more than r²SCAN's do, so it probably exaggerates differences between layers. The slab's free faces can set its gap. The melt's height is fixed by an assumed volume for each oxide, which the added thickness mostly repeats.", "note": "This is one small glass. Its step scatters from glass to glass by 0.6 to 1.2 V, depending on the layer, so only the mean of many is a prediction. A state's shares are as the DFT code divides it among the atoms, and another division would give other shares.", "zero_of_the_shifts": "The blank only adds HfO₂ to HfO₂, which should shift nothing, yet its vacuum step lies 0.26 ± 0.05 V from that of the stack with no layer, for an unknown cause. So the zero of these shifts is unsure by about that much, and those from the blank were mostly more negative than the measured ones. This layer's mean shift is negative from the blank and positive from the stack with no layer, so the calculation doesn't show which way it moves a threshold.", "threshold_shift_of_all_cells_V": {"mean": -0.208, "standard_error": 0.081, "cells": 128, "mean_from_the_stack_with_no_layer": 0.057}, "r2SCAN": {"vacuum_step_hafnia_less_silica_eV": -0.714, "slab_gap_eV": 3.917, "highest_filled_state_shares": {"O": 0.93, "Si": 0.0, "Hf": 0.04, "Al": 0.0, "Pb": 0.02}, "lowest_empty_state_shares": {"O": 0.41, "Si": 0.03, "Hf": 0.0, "Al": 0.01, "Pb": 0.55}, "threshold_shift_V": -0.748, "largest_force_left_eV_per_angstrom": 0.056, "dopants": {"Al": {"effective_coordination_number": 3.87, "oxygen_bond_angstrom": 1.75, "share_of_its_oxygens_on_Si": 0.67, "share_of_its_oxygens_on_Hf": 0.22}, "Pb": {"effective_coordination_number": 2.61, "oxygen_bond_angstrom": 2.286, "share_of_its_oxygens_on_Si": 0.5, "share_of_its_oxygens_on_Hf": 0.33}}, "Si_O_Si_bridges": 40, "oxygens_on_one_Si": 16, "O_O_bonds": 0}, "structure_from_the_learned_potentials": {"cell_angstrom": [10.5, 10.5, 29.0], "elements": "O Si O O O O O O O O O O O Si Si Si O O Si Si O O O O Si Si O Si Si O Si O Si O O O O Si O Si Si O O O Si O O O O O Si O O O O O O O Si O Si O Si O O Si Si Si Si O O O Hf O O Hf Hf O O O O O O O O O O O O Hf O O O Hf O Hf O O O O O O Hf O Hf O O Hf Hf Hf O O Hf O O O Hf Hf O O O O Hf O Hf Hf O Hf O Hf O Hf O O Hf Hf O O O Hf O O O Hf O O Al O Pb Al O O O O Al O Al Al Pb O O Al O", "tags": "0110011100010000110011011111000110010011100000101001011000011110001100111112112222211121222111121121222111221121222211221121212211222112221112121111111111111111111", "positions_angstrom": [[9.02, 7.674, 6.219], [9.933, 7.572, 11.436], [3.353, 7.615, 10.896], [6.569, 7.898, 8.828], [5.704, 0.952, 7.87], [4.993, 7.659, 13.137], [3.667, 5.585, 12.498], [2.516, 1.431, 10.243], [7.184, 9.766, 6.281], [5.627, 4.313, 5.652], [6.888, 3.154, 7.537], [2.512, 2.698, 12.598], [9.786, 10.264, 6.178], [10.114, 6.482, 6.557], [3.222, 9.884, 6.499], [6.782, 3.162, 5.909], [10.228, 8.908, 12.246], [10.115, 4.93, 15.581], [4.653, 4.762, 6.918], [9.652, 3.538, 6.193], [5.608, 6.009, 10.509], [0.766, 7.129, 10.609], [3.261, 10.345, 8.051], [5.77, 2.718, 9.885], [4.677, 4.948, 11.255], [2.049, 7.816, 9.928], [1.766, 9.443, 9.857], [0.294, 9.527, 16.304], [9.175, 4.836, 8.815], [6.327, 1.685, 5.418], [5.993, 0.391, 6.346], [7.545, 9.934, 10.678], [3.578, 7.263, 12.493], [0.166, 2.249, 6.052], [3.303, 5.57, 6.494], [0.825, 4.729, 12.249], [5.41, 5.811, 7.884], [2.508, 6.942, 6.911], [6.268, 10.03, 13.084], [5.748, 2.408, 11.455], [7.823, 8.739, 9.564], [2.224, 7.022, 8.503], [3.272, 8.268, 6.418], [9.987, 6.098, 8.149], [8.67, 9.215, 6.709], [1.891, 0.118, 5.877], [8.72, 7.698, 10.361], [4.352, 3.371, 7.755], [7.131, 1.733, 11.816], [10.084, 5.055, 5.746], [0.534, 0.724, 6.581], [8.995, 4.007, 13.245], [1.067, 7.062, 6.199], [2.263, 0.121, 12.531], [5.558, 3.875, 12.111], [8.748, 9.251, 8.331], [8.274, 3.358, 5.337], [9.363, 3.619, 7.776], [5.638, 2.512, 8.343], [4.598, 1.329, 11.804], [7.361, 0.163, 12.167], [3.435, 4.28, 10.491], [9.761, 4.81, 12.025], [4.597, 10.316, 5.778], [0.81, 0.624, 8.21], [6.348, 6.304, 9.084], [2.995, 1.4, 11.845], [9.188, 3.772, 14.901], [2.168, 0.381, 9.1], [7.698, 5.417, 9.079], [7.762, 3.571, 15.716], [9.559, 4.414, 10.392], [0.112, 6.111, 17.103], [0.481, 10.437, 17.653], [5.486, 8.667, 18.131], [2.008, 0.728, 23.23], [1.934, 9.86, 19.463], [0.155, 3.49, 20.065], [3.757, 7.127, 23.662], [3.757, 9.934, 23.603], [7.256, 9.936, 23.61], [7.259, 1.877, 23.661], [3.758, 4.685, 23.608], [7.257, 3.567, 19.891], [4.142, 7.008, 15.916], [5.781, 6.175, 17.836], [8.997, 4.731, 21.654], [3.643, 8.75, 20.039], [9.006, 7.453, 21.846], [9.006, 0.731, 23.233], [5.506, 9.979, 21.649], [3.506, 1.286, 16.639], [2.807, 9.101, 17.61], [5.276, 10.039, 19.549], [0.256, 8.73, 19.943], [2.008, 5.979, 23.235], [0.256, 5.776, 19.191], [7.278, 9.05, 20.024], [8.996, 9.98, 21.648], [3.803, 5.978, 19.483], [7.255, 4.687, 23.616], [5.506, 4.731, 21.653], [5.508, 0.73, 23.234], [5.884, 1.112, 18.449], [5.574, 4.837, 19.49], [3.509, 0.723, 19.481], [3.757, 1.875, 23.66], [0.258, 3.316, 22.134], [0.123, 2.2, 18.541], [2.086, 4.822, 19.403], [2.005, 4.727, 21.652], [2.334, 7.838, 13.302], [3.759, 8.565, 22.132], [2.008, 2.2, 21.843], [5.508, 7.452, 21.849], [2.005, 9.976, 21.647], [3.823, 7.258, 17.791], [8.911, 4.896, 19.54], [0.255, 9.935, 23.6], [0.258, 7.127, 23.66], [8.701, 1.218, 18.564], [9.155, 3.568, 17.974], [0.258, 8.564, 22.13], [9.427, 9.909, 15.485], [7.257, 3.32, 22.137], [9.207, 10.014, 19.494], [7.259, 7.129, 23.663], [3.758, 3.316, 22.134], [0.428, 0.802, 19.924], [7.377, 2.467, 17.485], [0.259, 1.876, 23.659], [9.006, 5.981, 23.238], [5.51, 2.203, 21.848], [7.229, 6.147, 19.997], [7.183, 7.501, 18.53], [5.508, 5.98, 23.238], [9.008, 2.204, 21.846], [0.256, 4.685, 23.606], [2.12, 5.952, 17.603], [4.028, 2.231, 18.241], [3.892, 3.52, 19.959], [2.007, 7.45, 21.845], [1.975, 3.114, 18.204], [7.257, 8.57, 22.134], [3.955, 9.705, 14.745], [5.582, 3.547, 17.795], [5.485, 8.981, 14.189], [9.89, 2.288, 15.023], [5.986, 6.05, 15.395], [2.375, 4.266, 11.916], [6.679, 8.548, 15.441], [7.498, 0.887, 15.999], [1.539, 9.959, 15.303], [9.366, 6.354, 12.327], [7.768, 9.633, 16.266], [8.681, 6.271, 17.86], [3.133, 10.184, 16.247], [8.847, 0.956, 14.769], [10.462, 0.393, 11.543], [8.703, 0.406, 13.096], [8.388, 9.046, 17.791], [2.416, 9.46, 13.828], [0.281, 7.951, 16.515]]}, "structure_after_r2SCAN": {"cell_angstrom": [10.5, 10.5, 29.0], "elements": "O Si O O O O O O O O O O O Si Si Si O O Si Si O O O O Si Si O Si Si O Si O Si O O O O Si O Si Si O O O Si O O O O O Si O O O O O O O Si O Si O Si O O Si Si Si Si O O O Hf O O Hf Hf O O O O O O O O O O O O Hf O O O Hf O Hf O O O O O O Hf O Hf O O Hf Hf Hf O O Hf O O O Hf Hf O O O O Hf O Hf Hf O Hf O Hf O Hf O O Hf Hf O O O Hf O O O Hf O O Al O Pb Al O O O O Al O Al Al Pb O O Al O", "tags": "0110011100010000110011011111000110010011100000101001011000011110001100111112112222211121222111121121222111221121222211221121212211222112221112121111111111111111111", "positions_angstrom": [[9.02, 7.674, 6.219], [9.934, 7.535, 11.445], [3.365, 7.556, 10.808], [6.569, 7.898, 8.828], [5.704, 0.952, 7.87], [5.049, 7.568, 12.924], [3.673, 5.512, 12.444], [2.512, 1.459, 10.208], [7.184, 9.766, 6.281], [5.627, 4.313, 5.652], [6.888, 3.154, 7.537], [2.52, 2.658, 12.597], [9.786, 10.264, 6.178], [10.114, 6.482, 6.557], [3.222, 9.884, 6.499], [6.782, 3.162, 5.909], [10.285, 8.856, 12.259], [10.141, 4.787, 15.348], [4.653, 4.762, 6.918], [9.652, 3.538, 6.193], [5.617, 5.966, 10.497], [0.741, 7.119, 10.569], [3.261, 10.345, 8.051], [5.792, 2.729, 9.88], [4.695, 4.886, 11.221], [2.033, 7.805, 9.911], [1.769, 9.436, 9.846], [0.32, 9.349, 16.039], [9.175, 4.836, 8.815], [6.327, 1.685, 5.418], [5.993, 0.391, 6.346], [7.538, 9.967, 10.596], [3.6, 7.178, 12.389], [0.166, 2.249, 6.052], [3.303, 5.57, 6.494], [0.86, 4.722, 12.162], [5.41, 5.811, 7.884], [2.508, 6.942, 6.911], [6.277, 9.976, 12.99], [5.754, 2.387, 11.445], [7.822, 8.732, 9.552], [2.224, 7.022, 8.503], [3.272, 8.268, 6.418], [9.987, 6.098, 8.149], [8.67, 9.215, 6.709], [1.891, 0.118, 5.877], [8.703, 7.715, 10.394], [4.352, 3.371, 7.755], [7.134, 1.723, 11.804], [10.084, 5.055, 5.746], [0.534, 0.724, 6.581], [9.029, 3.853, 13.097], [1.067, 7.062, 6.199], [2.269, 0.069, 12.396], [5.571, 3.843, 12.118], [8.748, 9.251, 8.331], [8.274, 3.358, 5.337], [9.363, 3.619, 7.776], [5.638, 2.512, 8.343], [4.601, 1.305, 11.753], [7.358, 0.145, 12.094], [3.464, 4.198, 10.461], [9.792, 4.755, 11.968], [4.597, 10.316, 5.778], [0.81, 0.624, 8.21], [6.348, 6.304, 9.084], [2.999, 1.384, 11.805], [9.206, 3.607, 14.75], [2.168, 0.381, 9.1], [7.698, 5.417, 9.079], [7.764, 3.38, 15.505], [9.572, 4.378, 10.35], [0.173, 5.953, 16.848], [0.523, 10.235, 17.394], [5.524, 8.43, 17.809], [2.037, 0.422, 22.912], [1.959, 9.604, 19.174], [0.196, 3.235, 19.756], [3.786, 6.821, 23.343], [3.786, 9.628, 23.284], [7.285, 9.63, 23.292], [7.288, 1.571, 23.342], [3.787, 4.379, 23.289], [7.296, 3.276, 19.496], [4.18, 6.764, 15.611], [5.819, 5.936, 17.524], [9.027, 4.425, 21.336], [3.677, 8.468, 19.716], [9.035, 7.146, 21.528], [9.036, 0.424, 22.914], [5.535, 9.673, 21.33], [3.515, 1.1, 16.344], [2.836, 8.86, 17.317], [5.297, 9.769, 19.247], [0.286, 8.456, 19.62], [2.037, 5.673, 22.916], [0.305, 5.545, 18.921], [7.301, 8.766, 19.718], [9.026, 9.674, 21.33], [3.847, 5.72, 19.177], [7.284, 4.381, 23.297], [5.536, 4.425, 21.335], [5.538, 0.424, 22.916], [5.907, 0.881, 18.21], [5.594, 4.594, 19.183], [3.532, 0.452, 19.175], [3.786, 1.569, 23.342], [0.287, 3.01, 21.816], [0.163, 1.936, 18.243], [2.121, 4.563, 19.105], [2.034, 4.421, 21.334], [2.332, 7.718, 13.172], [3.788, 8.259, 21.813], [2.037, 1.894, 21.524], [5.537, 7.146, 21.53], [2.034, 9.67, 21.329], [3.862, 7.016, 17.487], [8.97, 4.646, 19.233], [0.284, 9.628, 23.282], [0.287, 6.821, 23.342], [8.736, 0.971, 18.314], [9.225, 3.322, 17.679], [0.287, 8.258, 21.812], [9.449, 9.756, 15.258], [7.287, 3.014, 21.819], [9.247, 9.76, 19.214], [7.288, 6.822, 23.344], [3.787, 3.01, 21.816], [0.453, 0.545, 19.656], [7.386, 2.258, 17.328], [0.288, 1.57, 23.341], [9.035, 5.675, 22.919], [5.539, 1.896, 21.53], [7.254, 5.871, 19.689], [7.224, 7.248, 18.229], [5.538, 5.674, 22.92], [9.037, 1.898, 21.528], [0.285, 4.379, 23.287], [2.16, 5.729, 17.321], [4.044, 1.984, 17.967], [3.914, 3.263, 19.667], [2.037, 7.144, 21.526], [2.009, 2.873, 17.911], [7.286, 8.263, 21.816], [3.974, 9.535, 14.525], [5.563, 3.319, 17.498], [5.524, 8.835, 14.024], [9.945, 2.141, 14.904], [6.037, 5.797, 15.12], [2.401, 4.213, 11.889], [6.727, 8.338, 15.217], [7.505, 0.687, 15.809], [1.553, 9.838, 15.073], [9.372, 6.29, 12.3], [7.799, 9.432, 16.031], [8.74, 6.041, 17.591], [3.15, 9.995, 16.013], [8.868, 0.839, 14.645], [10.451, 0.309, 11.428], [8.725, 0.345, 12.968], [8.445, 8.798, 17.514], [2.423, 9.353, 13.624], [0.327, 7.774, 16.216]]}, "run_times": ["melt and quench of 2 cells with the learned potential PET-MAD, 64 runs (163 atoms): 2,264 to 5,360 s each on 4 vCPUs (AMD EPYC, Intel Xeon).", "r²SCAN relaxation, 128 runs (163 atoms): 98 to 851 s each on 16 vCPUs (AMD EPYC, Intel Xeon).", "HSE06 single point, 4 runs (163 atoms): 408 to 839 s each on 16 vCPUs (AMD EPYC, Intel Xeon)."]}